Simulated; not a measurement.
{"series": "MoI4* + H* → MoI3* + HI* on tetragonal MoSi₂(112)", "what_changes": "the layer that covers the face", "about": "These values are gathered from the members' own records, and the series may have further members that aren't given here. A pair of members is compared in the methods that have both. The methods disagree on it if two put it in opposite orders, each by more than any stated margin, and it's otherwise too close to tell if one is within that margin. Signs are counted likewise. A percentage is null where the mean size is within the margin. Agreement between methods doesn't show that they're right.", "quantities": [{"quantity": "the top above the reactants, in eV", "methods_and_checks": ["Plane-wave PAW DFT. rev-vdW-DF2 made the structures and vibrations, from starts that learned potentials proposed, and r²SCAN+rVV10, optB88-vdW and RPBE are single points on those structures. optB88-vdW is close kin to rev-vdW-DF2, so their agreement shows little. RPBE has no dispersion, so it binds large fragments too weakly, to the slab and to each other. A star marks what is adsorbed. Energies are electronic, with no zero-point energy unless they say so. PET-MAD ran with D3 dispersion. A covered cell keeps its whole layer, and no barrier to getting through that is counted. Against 15 barriers of small molecules on Ru, Rh, Ir and NiAl, derived from measurements (three are those of functionals that match molecular beams, one of them RPBE), the mean absolute error was 0.41 eV (46% of the mean size) in rev-vdW-DF2, 0.50 (55%) in r²SCAN+rVV10, 0.35 (39%) in optB88-vdW and 0.16 (18%) in RPBE. On average rev-vdW-DF2 put the 7 from the gas 0.56 eV (77%) too low, the 5 splittings on the surface 0.29 eV (31%) too low and the 3 recombinations 0.28 eV (22%) too high. In rev-vdW-DF2, 29 differences between them of over 0.2 eV (0.87 on average) were 58% off, and 86% had the right sign. So rev-vdW-DF2 missed our pass mark (0.2 eV and 25%, with differences under 50% off and 85% right in sign). RPBE met it. Trends between faces are barely tested. No measured case had a halogen, a precursor or a large ligand, or was on Mo or a silicide. That check is of clean faces. Among spectators only two values were checked, water's binding among O on Ru and CO's barrier to burning among O on Rh (with 0.44 of a layer, against the measured 0.5), and the mean absolute error was 0.18 eV (20% of the mean size) in rev-vdW-DF2, 0.33 (37%) in r²SCAN+rVV10, 0.18 (21%) in optB88-vdW and 0.27 (30%) in RPBE. These are too few for a pass."], "members": [{"member": "none", "rev-vdW-DF2": 1.68, "r²SCAN+rVV10": 2.18, "optB88-vdW": 1.71, "RPBE": 1.83}, {"member": "H*, 9 in the cell, or 7.3 a nm²", "note": "On the lowest proposed path DFT couldn't converge this step's saddle, so the barrier is only an estimate, which may be too high or too low. Its own record lists doubts. ", "r²SCAN+rVV10": 2.14, "optB88-vdW": 1.91, "RPBE": 1.92}]}]}